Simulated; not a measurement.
{"formula": "HgCdTe2", "space_group": "Pmn2_1", "property": "lattice thermal conductivity", "of": {"temperature_K": 300}, "method": {"name": "the phonons' Boltzmann equation with three-phonon, four-phonon and isotope scattering, and wave-like tunnelling between branches, on forces from r²SCAN+rVV10", "program": "The DFT code, phono3py 4.13 and FourPhonon 1.3, with our own scripts for the force constants", "known_error": "In our test of r²SCAN near 300 K on 7 crystals with such strongly damped phonons, it was typically a factor of 1.4 from the measured value, and mostly too low."}, "notes": ["Hg and Cd are ordered here on sites with like surroundings, over which a real sample may mix them at random. The conductivity is the ordered model's. Scattering by disorder is left out, so the disordered alloy's may be several times lower, above all where it mixes unlike masses.", "The conductivity is a mean over directions, for the perfect lattice as it is at 0 K, whether or not that survives to this temperature.", "The force constants were fitted to the forces in 178 randomly displaced supercells, with Born charges found by perturbation theory with r²SCAN.", "The strongest bonds set the cubic forces' share, which says little of a loosely held atom.", "The carriers' medians are weighted by the heat that each mode carries, and that of the free path needn't be the product of the other two. These medians follow whichever modes still carry the heat, so more scattering can raise them.", "Branches are counted from the lowest at each wavevector.", "The phonons' mesh has 1,377 wavevectors, and a listed mode's share of the heat is that of all its equivalent wavevectors together. The modes nearest Γ also stand for the longer waves that the mesh misses, so their shares, and those of the lowest frequencies, depend on the mesh. The four-phonon rates are sampled at random, so the lifetime and share of a mode that is scattered mostly that way can be far off.", "Tunnelling between branches is in the conductivity, and is left out of the shares of the heat and of the medians.", "The grains' walls are taken to scatter every phonon. The values by axis within one grain have the bulk crystal's tunnelling.", "An element's sites are numbered in the order in which the structure lists them.", "Wavevectors q are in the reciprocal axes of the conventional cell.", "The values leave out spin–orbit coupling.", "The remaining notes are on the crystal's structure and ground state.", "The ground state's two gaps alone don't show whether spin–orbit coupling has inverted the bands.", "With spin–orbit coupling a gap in r²SCAN+rVV10 is usually too narrow, unless the bands are inverted, so it needn't be nearer the real one than the gap without."], "caution": "Some of these results are doubtful; see the notes after them.", "structure": {"cell": {"a": 4.604, "b": 7.965, "c": 7.568}, "sites": [["Hg", "2a", 0, 0.0829, 0], ["Cd", "2a", 0, 0.4177, 0.4997], ["Te", "2a", 0, 0.0841, 0.3739], ["Te", "2a", 0, 0.4173, 0.8729]], "relaxed_in": "r²SCAN+rVV10", "starting_structure": "a calculated one from the Alexandria database"}, "values": {"conductivity_W_per_m_K": 0.67, "conductivity_by_axis_W_per_m_K": {"a": 0.76, "b": 0.59, "c": 0.67}, "isotopically_pure_conductivity_W_per_m_K": 0.67, "conductivity_in_100_nm_grains_W_per_m_K": 0.54, "conductivity_by_axis_within_one_100_nm_grain_W_per_m_K": {"a": 0.63, "b": 0.48, "c": 0.51}, "frequency_below_which_heat_is_carried_in_100_nm_grains_cm-1": {"50%": 35, "90%": 76}, "percent_of_heat_by_the_lowest_three_branches_in_100_nm_grains": 28, "lattice_thermal_diffusivity_mm2_per_s": 0.57, "isochoric_heat_capacity_MJ_per_m3_K": 1.17, "heat_carriers": {"median_free_path_nm": 7.8, "median_speed_km_per_s": 1.2, "median_lifetime_ps": 5.9, "percent_of_heat_capacity_that_carries_half_the_heat": 2.0}, "frequency_below_which_heat_is_carried_cm-1": {"50%": 29, "90%": 73}, "percent_of_heat_by_frequency_cm-1": {"0 to 10": 18, "10 to 20": 24, "20 to 30": 10, "30 to 40": 13, "40 to 50": 7, "50 to 60": 7, "60 to 70": 7, "70 to 80": 8, "80 to 90": 3, "over 90": 3}, "percent_of_heat_by_branch": {"1": 17, "2": 20, "3": 3, "4": 7, "5": 4, "6": 4, "7 to 24": 45}, "modes_that_carry_the_most_heat": [{"branch": 2, "at": "q = (1/17, 0, 0)", "equivalent_wavevectors": 2, "frequency_cm-1": 6, "speed_km_per_s": 1.3, "lifetime_ps": 230, "percent_of_heat": 2.5}, {"branch": 2, "at": "q = (0, 0, 1/9)", "equivalent_wavevectors": 2, "frequency_cm-1": 6, "speed_km_per_s": 1.1, "lifetime_ps": 240, "percent_of_heat": 2.3}, {"branch": 1, "at": "q = (0, 0, 1/9)", "equivalent_wavevectors": 2, "frequency_cm-1": 6, "speed_km_per_s": 1.1, "lifetime_ps": 240, "percent_of_heat": 2.3}, {"branch": 2, "at": "q = (0, 1/9, 1/9)", "equivalent_wavevectors": 4, "frequency_cm-1": 11, "speed_km_per_s": 1.5, "lifetime_ps": 81, "percent_of_heat": 2.3}, {"branch": 2, "at": "q = (1/17, 1/9, 1/9)", "equivalent_wavevectors": 8, "frequency_cm-1": 12, "speed_km_per_s": 1.4, "lifetime_ps": 48, "percent_of_heat": 2.1}, {"branch": 4, "at": "q = (0, 1/9, 0)", "equivalent_wavevectors": 2, "frequency_cm-1": 14, "speed_km_per_s": 2.9, "lifetime_ps": 36, "percent_of_heat": 2.1}, {"branch": 1, "at": "q = (1/17, 0, 1/9)", "equivalent_wavevectors": 4, "frequency_cm-1": 8, "speed_km_per_s": 1.2, "lifetime_ps": 120, "percent_of_heat": 2.1}, {"branch": 2, "at": "q = (1/17, 1/9, 0)", "equivalent_wavevectors": 4, "frequency_cm-1": 8, "speed_km_per_s": 1.3, "lifetime_ps": 100, "percent_of_heat": 1.9}], "heat_capacity_weighted_anharmonic_linewidth_percent_of_frequency": 6.4, "that_linewidth_without_four_phonon_scattering_percent": 3.4, "cubic_forces_at_classical_thermal_displacements_percent_of_harmonic": 27, "four_phonon_percent_of_heat_carrying_phonons_scattering": 42, "tunnelling_percent_of_conductivity": 12}, "ground_state": {"method": "r²SCAN+rVV10", "program": "dft", "energy_above_hull_meV_per_atom": 9, "magnetic_order": "none"}, "notes_on_the_results": {"notes": ["The conductivity would be 120% higher without four-phonon scattering, and 1% lower in the relaxation-time approximation. The rise without four-phonon scattering is more than those collisions' share suggests, partly since it rests on modes with little other scattering, which are sampled coarsely.", "Our own correction for the longest sound waves, which phono3py's mesh samples poorly, gives 10% of the conductivity.", "Tunnelling isn't calculated again for the mean values without four-phonon scattering, with one isotope of each element and in grains, but is held at 0.08 W/(m K).", "By the fitted force constants, the lowest optical mode at Γ is 13 cm⁻¹, moving the atoms mostly along a, with 75% of its kinetic energy on Hg and 25% on Te (25% on Te1); and the lowest mode of the waves that double the cell, at q = (1/2, 1/2, 0), is 15 cm⁻¹, with 69% of its kinetic energy on Hg and 25% on Te (15% on Te2 and 10% on Te1). Under 40 cm⁻¹ the fit can be off by tens of cm⁻¹, and can hide a weak instability.", "At 300 K its phonons are strongly damped. Heat then also shifts their frequencies, which is left out, and can change the value by a third or more.", "A separate calculation of its harmonic spectrum, by frozen waves, found no imaginary mode at its own wavevectors.", "The remaining notes are on the crystal's structure and ground state.", "In r²SCAN+rVV10, a gap as narrow as this crystal's is often half the real one, or less."]}, "run_times": {"this_property": ["Drawing of randomly displaced supercells: 1 s on 4 vCPUs (Intel Xeon).", "r²SCAN+rVV10 single point, 182 runs: from 16 s (24 atoms, 18 k-points) to 78 s (40 atoms, 36 k-points) on 16 vCPUs (AMD EPYC), summing to 94 min.", "r²SCAN DFPT permittivity and Born charges with their ground state (8 atoms, 144 k-points, further k-points of its own for the field's response): 83 s on 16 vCPUs (AMD EPYC).", "phono3py and FourPhonon, phonon Boltzmann transport with three-phonon scattering and randomly sampled four-phonon processes, after a fit of force constants to given forces (8 atoms, 1,377 three-phonon q-points): 4.6 min on 16 vCPUs (AMD EPYC).", "Together these used 27 vCPU-hours."]}}